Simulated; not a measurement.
{"formula": "Sr2Sc2O5", "space_group": "P4/mmm", "property": "Seebeck coefficient against doping and temperature", "of": {"carriers": "electrons"}, "method": {"name": "Boltzmann equation at a constant relaxation time, on r²SCAN's bands with spin–orbit coupling", "program": "The DFT code and BoltzTraP2 26.3.1", "known_error": "In our only tests with gaps over 1 eV in r²SCAN, on three oxides and TiCoSb, whose gaps reach 2.2 eV, it fell short of all 14 measured coefficients, typically by a third."}, "notes": ["BoltzTraP2 interpolated the bands from 76 k-points that symmetry leaves distinct, and misses further points near the edges by about 1 meV.", "Each mass is that of one parabolic band with as many electrons and the same conductivity or Seebeck coefficient.", "The values without an axis are for grains of all orientations side by side.", "While one sign of carrier conducts, the coefficient depends on how the relaxation time changes with energy, and not on its length. The second set of values has scattering in proportion to the density of states, which in doped crystals missed measurements by more, nearly always falling short, and sometimes had the wrong sign.", "The highest power factor is sought among the dopings of 10¹⁷ to 10²¹ per cm³ that give the coefficient the carriers' own sign, and leave the Fermi level within 0.5 eV of the gap.", "Doping only moves the Fermi level in the static crystal's bands, which is crude at 10²¹ per cm³. Phonon drag and polarons are left out, and whether the crystal can be so doped or so heated isn't calculated.", "The remaining notes are on the crystal's structure and ground state.", "The gap in r²SCAN is typically 20 to 30% too narrow, by our tests."], "structure": {"cell": {"a": 4.071, "c": 7.832}, "sites": [["Sr", "1a", 0, 0, 0], ["Sr", "1b", 0, 0, 0.5], ["Sc", "2h", 0.5, 0.5, 0.2496], ["O", "1c", 0.5, 0.5, 0], ["O", "4i", 0, 0.5, 0.2913]], "relaxed_in": "r²SCAN", "starting_structure": "a calculated one from the Alexandria database"}, "values": {"net_doping_per_cm3": [1e+18, 1e+19, 1e+20, 1e+21], "seebeck_coefficient_microvolt_per_K": {"300 K": [-461, -267, -101, -24], "600 K": [-551, -354, -169, -47], "900 K": [-604, -407, -216, -69]}, "seebeck_coefficient_with_scattering_by_density_of_states_microvolt_per_K": {"300 K": [-410, -220, -69, -3], "600 K": [-500, -304, -125, -14], "900 K": [-551, -354, -166, -29]}, "seebeck_coefficient_by_axis_microvolt_per_K": {"a": {"300 K": [-462, -268, -102, -29], "600 K": [-555, -358, -173, -57], "900 K": [-611, -414, -224, -82]}, "c": {"300 K": [-459, -265, -98, -12], "600 K": [-546, -349, -163, -24], "900 K": [-594, -396, -203, -38]}}, "conductivity_over_relaxation_time_1e18_per_ohm_m_s": {"300 K": [0.036, 0.36, 3.4, 27], "600 K": [0.034, 0.34, 3.3, 26], "900 K": [0.033, 0.32, 3.2, 25]}, "conductivity_over_relaxation_time_by_axis_1e18_per_ohm_m_s": {"a": {"300 K": [0.032, 0.32, 3.1, 27], "600 K": [0.031, 0.31, 3.0, 27], "900 K": [0.03, 0.3, 3.0, 27]}, "c": {"300 K": [0.044, 0.43, 4.1, 26], "600 K": [0.041, 0.41, 3.9, 24], "900 K": [0.037, 0.37, 3.6, 22]}}, "fermi_level_above_the_conduction_band_bottom_eV": {"300 K": [-0.07, -0.01, 0.09, 0.41], "600 K": [-0.2, -0.08, 0.07, 0.4], "900 K": [-0.35, -0.17, 0.03, 0.39]}, "conductivity_mass_in_electron_masses": {"300 K": [0.79, 0.79, 0.82, 1.0], "600 K": [0.82, 0.83, 0.85, 1.1], "900 K": [0.87, 0.87, 0.89, 1.1]}, "seebeck_mass_in_electron_masses": {"300 K": [0.78, 0.78, 0.78, 0.78], "600 K": [0.78, 0.78, 0.79, 0.78], "900 K": [0.79, 0.79, 0.79, 0.79]}, "highest_power_factor_over_relaxation_time_1e10_W_per_m_K2_s": {"300 K": 3.6, "600 K": 9.8, "900 K": 17}, "doping_at_that_power_factor_per_cm3": {"300 K": 6e+19, "600 K": 2e+20, "900 K": 3e+20}, "seebeck_coefficient_at_that_power_factor_microvolt_per_K": {"300 K": -134, "600 K": -140, "900 K": -145}, "gap_of_these_bands_eV": 2.48}, "ground_state": {"method": "r²SCAN", "program": "dft", "energy_above_hull_meV_per_atom": 89, "magnetic_order": "none"}, "notes_on_the_results": {"notes": ["The bands have a gap of 2.48 eV, against a gap of 2.48 eV without spin–orbit coupling.", "Within 0.3 eV of their bottom, the conduction bands have minima at M (one valley). Valleys with a barrier of under 15 meV between them count as one."]}, "run_times": {"this_property": ["r²SCAN+SOC single point with band energies, 2 runs (9 atoms, 64 k-points): 9 s (bands at 40 k-points) and 11 s (bands at 52 k-points) on 16 vCPUs (Intel Xeon).", "r²SCAN+SOC single point with band energies (9 atoms, 64 k-points, bands at 8 k-points): 20 s on 4 vCPUs (Intel Xeon).", "BoltzTraP2, band interpolation and Boltzmann transport (9 atoms, 6 bands, 76 irreducible k-points): 4 s on 4 vCPUs (AMD EPYC).", "BoltzTraP2, band interpolation and search for valleys (9 atoms, 6 bands, 76 irreducible k-points): 3 s on 4 vCPUs (AMD EPYC).", "Together these used 7.1 vCPU-minutes."]}}